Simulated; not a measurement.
{"formula": "BaCaSi", "space_group": "Pnma", "property": "quasiparticle band gap", "method": {"name": "G₀W₀ from r²SCAN, without phonons or spin–orbit coupling, but for the values that name the coupling", "program": "dft", "known_error": "In our tests on 44 semiconductors without heavy atoms, none an oxide, G₀W₀ from r²SCAN missed the measured band gap by 0.15 eV on average, and was more often too wide."}, "notes": ["Those differ slightly, which adds to the error of any difference between the runs, and can by itself fail a check.", "For the gap with spin–orbit coupling, each band edge is moved as the coupling moves it in r²SCAN.", "The DFT code gives the quasiparticle levels, and our own scripts extrapolate them in plane waves and k-points and interpolate them onto a denser mesh of k-points."], "values": {"band_gap_eV": 0.73, "gap_type": "direct", "valence_top_at": "Γ", "conduction_bottom_at": "Γ", "least_direct_gap_eV": 0.73, "numerical_error_eV": 0.06, "quasiparticle_weight_at_valence_top": 0.7, "quasiparticle_weight_at_conduction_bottom": 0.73, "gap_between_the_same_states_in_r²SCAN_eV": 0.44, "gap_between_the_same_states_with_bare_exchange_eV": 4.7, "band_gap_with_spin_orbit_eV": 0.73, "least_direct_gap_with_spin_orbit_eV": 0.73}, "structure": {"cell": {"a": 8.571, "b": 5.077, "c": 9.121}, "sites": [["Ba", "4c", 0.0272, 0.25, 0.1768], ["Ca", "4c", 0.1418, 0.25, 0.5755], ["Si", "4c", 0.2825, 0.25, 0.893]], "relaxed_in": "r²SCAN", "starting_structure": "a calculated one from the Materials Project"}, "ground_state": {"method": "r²SCAN", "program": "dft", "energy_above_hull_meV_per_atom": 0, "band_gap_eV": 0.44, "magnetic_order": "none"}, "notes_on_the_results": {"notes": ["On 40 k-points, with the screening and the empty bands cut off at 100 eV, G₀W₀'s gap is an unconverged 0.67 eV. Extrapolating the mesh, from 16 and 40 points, changes that by +0.02 eV. Extrapolating the basis, by runs with harder PAW files and cutoffs of up to 260 eV on a coarser mesh, and by a remainder that is fitted to higher cutoffs in small cells, changes it by +0.04 eV. The numerical error is about ±0.06 eV, mostly from the basis.", "Spin–orbit coupling changes r²SCAN's gap by under 0.02 eV."]}, "run_times": {"this_property": ["G₀W₀@r²SCAN quasiparticle energies with their ground state, 2 runs (12 atoms, 949 bands, 100 eV screening cutoff): 35 s (16 k-points) and 78 s (40 k-points) on 16 vCPUs (AMD EPYC).", "G₀W₀@r²SCAN quasiparticle energies with their ground state (12 atoms, 2 k-points, 949 bands, 100 eV screening cutoff): 23 s on 4 vCPUs (AMD EPYC).", "G₀W₀@r²SCAN quasiparticle energies with their ground state (12 atoms, 2 k-points, 1,018 bands, 105 eV screening cutoff): 9.1 min on 4 vCPUs (AMD EPYC).", "G₀W₀@r²SCAN quasiparticle energies with their ground state, 2 runs (12 atoms, 2 k-points): 3.2 min (1,958 bands, 165 eV screening cutoff) and 15 min (3,826 bands, 260 eV screening cutoff) on 16 vCPUs (AMD EPYC).", "r²SCAN single point with band energies (12 atoms, 60 k-points, bands at 12 k-points): 12 s on 4 vCPUs (AMD EPYC).", "r²SCAN+SOC single point with band energies (12 atoms, 54 k-points, with a search for the band edges over many further k-points): 19 s on 16 vCPUs (AMD EPYC).", "Together these used 6.2 vCPU-hours."]}}